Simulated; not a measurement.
{"formula": "HfSe2", "space_group": "P-3m1", "property": "Seebeck coefficient against doping and temperature", "of": {"carriers": "electrons"}, "method": {"name": "Boltzmann equation at a constant relaxation time, on r²SCAN's bands with spin–orbit coupling and without rVV10", "program": "The DFT code and BoltzTraP2 26.3.1", "known_error": "In our tests on 18 doped crystals with gaps under 1 eV in r²SCAN, it missed 76 measured coefficients by 24 μV/K in the median, and nine in ten by under 100."}, "notes": ["BoltzTraP2 interpolated the bands from 461 k-points that symmetry leaves distinct, and misses further points near the edges by about 1 meV.", "Each mass is that of one parabolic band with as many electrons and the same conductivity or Seebeck coefficient. Those are of the electrons alone, and count the undoped crystal's own among them.", "The values without an axis are for grains of all orientations side by side.", "While one sign of carrier conducts, the coefficient depends on how the relaxation time changes with energy, and not on its length. The second set of values has scattering in proportion to the density of states, which in doped crystals missed measurements by more, nearly always falling short, and sometimes had the wrong sign.", "Doping only moves the Fermi level in the static crystal's bands, which is crude at 10²¹ per cm³. Phonon drag and polarons are left out, and whether the crystal can be so doped or so heated isn't calculated.", "The remaining notes are on the crystal's structure and ground state.", "With spin–orbit coupling a gap in r²SCAN+rVV10 is usually too narrow, so it needn't be nearer the real one than the gap without."], "caution": "Some of these results are doubtful; see the notes after them.", "structure": {"cell": {"a": 3.752, "c": 6.207}, "sites": [["Hf", "1a", 0, 0, 0], ["Se", "2d", "1/3", "2/3", 0.2511]], "relaxed_in": "r²SCAN+rVV10", "starting_structure": "a calculated one from the Materials Project"}, "values": {"net_doping_per_cm3": [1e+18, 1e+19, 1e+20, 1e+21], "seebeck_coefficient_microvolt_per_K": {"300 K": [-574, -377, -193, -73], "600 K": [-606, -483, -290, -123], "900 K": [-99, -417, -341, -159]}, "seebeck_coefficient_with_scattering_by_density_of_states_microvolt_per_K": {"300 K": [-509, -313, -135, -42], "600 K": [-408, -411, -224, -87], "900 K": [182, -203, -281, -124]}, "seebeck_coefficient_by_axis_microvolt_per_K": {"a": {"300 K": [-576, -380, -196, -75], "600 K": [-624, -487, -294, -126], "900 K": [-175, -444, -345, -161]}, "c": {"300 K": [-548, -351, -163, -26], "600 K": [-400, -426, -234, -64], "900 K": [330, -76, -272, -98]}}, "conductivity_over_relaxation_time_1e18_per_ohm_m_s": {"300 K": [0.054, 0.54, 5.3, 48], "600 K": [0.055, 0.5, 5.0, 47], "900 K": [0.35, 0.59, 4.7, 45]}, "conductivity_over_relaxation_time_by_axis_1e18_per_ohm_m_s": {"a": {"300 K": [0.073, 0.73, 7.2, 69], "600 K": [0.076, 0.7, 7.0, 67], "900 K": [0.45, 0.81, 6.8, 65]}, "c": {"300 K": [0.016, 0.16, 1.4, 6.7], "600 K": [0.013, 0.11, 0.99, 5.8], "900 K": [0.16, 0.13, 0.73, 4.9]}}, "undoped_seebeck_coefficient_microvolt_per_K": {"600 K": -7, "900 K": -30}, "undoped_seebeck_coefficient_with_scattering_by_density_of_states_microvolt_per_K": {"600 K": 344, "900 K": 224}, "undoped_seebeck_coefficient_by_axis_microvolt_per_K": {"a": {"600 K": -96, "900 K": -108}, "c": {"600 K": 435, "900 K": 363}}, "undoped_conductivity_over_relaxation_time_1e18_per_ohm_m_s": {"600 K": 0.023, "900 K": 0.35}, "undoped_conductivity_over_relaxation_time_by_axis_1e18_per_ohm_m_s": {"a": {"600 K": 0.029, "900 K": 0.44}, "c": {"600 K": 0.012, "900 K": 0.17}}, "undoped_carriers_of_each_sign_per_cm3": {"600 K": 2.2e+17, "900 K": 3.5e+18}, "fermi_level_above_the_conduction_band_bottom_eV": {"300 K": [-0.11, -0.05, 0.03, 0.17], "600 K": [-0.27, -0.15, -0.03, 0.15], "900 K": [-0.35, -0.28, -0.1, 0.12]}, "conductivity_mass_in_electron_masses": {"300 K": [0.52, 0.53, 0.54, 0.59], "600 K": [0.56, 0.56, 0.57, 0.6], "900 K": [0.59, 0.59, 0.6, 0.62]}, "seebeck_mass_in_electron_masses": {"300 K": [1.9, 1.9, 1.9, 2.5], "600 K": [2.1, 2.1, 2.2, 2.3], "900 K": [2.2, 2.2, 2.2, 2.2]}, "highest_power_factor_over_relaxation_time_1e10_W_per_m_K2_s": {"300 K": 26, "600 K": 72, "900 K": 110}, "doping_at_that_power_factor_per_cm3": {"300 K": 8e+20, "600 K": 8e+20, "900 K": 1e+21}, "seebeck_coefficient_at_that_power_factor_microvolt_per_K": {"300 K": -82, "600 K": -136, "900 K": -159}, "with_a_coefficient_of_at_least_100_microvolt_per_K": {"highest_power_factor_over_relaxation_time_1e10_W_per_m_K2_s": {"300 K": 25}, "doping_at_that_power_factor_per_cm3": {"300 K": 5e+20}, "seebeck_coefficient_at_that_power_factor_microvolt_per_K": {"300 K": -100}}, "gap_of_these_bands_eV": 0.64}, "ground_state": {"method": "r²SCAN+rVV10", "program": "dft", "energy_above_hull_meV_per_atom": 0, "magnetic_order": "none"}, "notes_on_the_results": {"notes": ["The undoped crystal's own electrons and holes change the coefficient by 10 μV/K or more up to 10¹⁸ per cm³ at 600 K and up to 10¹⁹ at 900 K, and the second set's often at heavier doping and lower temperature too. Those values hang on the gap, and on giving electrons and holes the same relaxation time. r²SCAN usually makes a gap too narrow. HSE06 gives these bands a gap of 0.96 eV.", "The bands have a gap of 0.64 eV, against a gap of 0.81 eV without spin–orbit coupling.", "Within 0.3 eV of their bottom, the conduction bands have minima at L (3 valleys). Valleys with a barrier of under 15 meV between them count as one.", "The undoped values hang on the gap, and the coefficient above all on the assumption that electrons and holes have the same relaxation time. At 600 and 900 K the two sets disagree even in its sign, so the bands alone don't settle it. At 300 K the gap is too wide for the sums to give them.", "The highest power factor is sought among the dopings of 10¹⁷ to 10²¹ per cm³ that give the coefficient the carriers' own sign, and leave the Fermi level within 0.5 eV of the gap. At 900 K it is still rising at one of those limits. At 300 K its coefficient is under 100 μV/K in size, so the carriers' own conduction of heat would leave a poor thermoelectric.", "The remaining notes are on the crystal's structure and ground state.", "At its size, the gap in r²SCAN+rVV10 is typically 20 to 40% too narrow, by our tests, and can be under half the real one."]}, "run_times": {"this_property": ["r²SCAN single point, 2 runs (3 atoms): 2 s (144 k-points) and 4 s (600 k-points) on 4 vCPUs (AMD EPYC).", "r²SCAN single point with band energies, 3 runs (3 atoms, 320 k-points): from 3 s (bands at 15 k-points) to 7 s (bands at 207 k-points) on 4 vCPUs, summing to 14 s.", "r²SCAN+SOC single point with band energies (3 atoms, 288 k-points, bands at 72 k-points): 76 s on 4 vCPUs (Intel Xeon).", "r²SCAN+SOC single point with band energies, 2 runs (3 atoms, 288 k-points): 17 s (bands at 246 k-points) and 38 s (bands at 183 k-points) on 16 vCPUs.", "BoltzTraP2, band interpolation and Boltzmann transport (3 atoms, 5 bands, 461 irreducible k-points): 13 s on 4 vCPUs (AMD EPYC).", "BoltzTraP2, band interpolation and search for valleys (3 atoms, 5 bands, 461 irreducible k-points): 8 s on 4 vCPUs (AMD EPYC).", "Together these used 22 vCPU-minutes."]}}